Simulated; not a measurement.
{"material": "amorphous Zr₀.₈Tm₀.₂O₁.₉ on GaN", "family": "amorphous insulators on GaN and silicon carbide", "design": {"channel": "GaN", "host": "Zr", "guest": "Tm", "share": 0.2, "nitrogen": 0}, "what": "one periodic stack of amorphous Zr₀.₈Tm₀.₂O₁.₉ and GaN(0001), with two interfaces", "formula": "Ga120Tm8Zr32H18N120O85", "method": "Quenched from the melt with the learned potential PET-MAD, and partly relaxed in r²SCAN (our DFT code) with the channel's inner planes held. The barriers use this stack's line-up, HSE06 edges for the channel, and dielectric-dependent PBE0 edges for the vibrating glass. The channel is two mirrored halves, whose backs are capped with hydrogen and face each other across a gap.", "check_against_measurements": {"summary": "Barriers for holes were compared with 18 photoemission values from three groups, mostly of simple oxides on GaN. A change of insulator within one group's values was 0.63 eV off, against 1.03 eV for predicting no change, but among the metal oxides alone it was hardly better than predicting no change. Barriers for electrons failed the same check (1.6 eV off, no better than no change), and oxynitrides, the interface's own dipole and the other properties are unchecked.", "properties": {"barrier for holes": {"bar": "missed, with an error in a change of 0.63 eV, where 0.5 was allowed and predicting no change gives 1.03", "least_change_taken_as_resolved": "0.65 eV"}}, "failed": {"barrier for electrons": "an error in a change of 1.63 eV, against a bar of 0.50 and 1.60 for predicting no change"}}, "known_limit": "Against 12 measured cases on GaN and SiC, ten of this method's conduction edges were within about 0.8 eV, as often high as low. MgO's was about 3 eV too low, and that of an oxide of Al and Ti 1.5 eV too high. So a change in the barrier for electrons between insulators was no better than predicting none. Where our DFT code holds a lanthanide's 4f shell in the core, it uses pslibrary's PAW files with an added f projector. That projector was set by agreement with VASP, so a repeat in VASP isn't wholly independent.", "caveats": ["The learned potential treated Tm as Lu. DFT has Tm with its 4f shell in the core, so the edges leave out any 4f levels.", "By our own rule, a cell is partly crystallised if its cations' strongest Bragg peak is over half a perfect crystal's. Glassy ones have 0.15 to 0.4 of it, and some lie between.", "The hybrid's gaps of these glasses can miss those of real films by about 2 eV either way. Silica's is 9.9 eV against a measured 8.9 (Afanas'ev and Stesmans, 2000), and MgO's barriers on GaN are 2.3 eV for holes and 0.1 for electrons, against a measured 1.2 and 2.8 (Supardan and colleagues, 2019)."], "against_photoemission": "This very pair wasn't compared. In the check's ZrO₂ on GaN, the insulator's conduction edge over the channel's valence edge is 0.32 eV below one group's measured value, and the barrier for holes is 0.75 eV above one group's measured value. This design may miss by another amount.", "quench_ps": 14.1, "partly_crystallised": false, "strongest_bragg_peak_of_the_cations": 0.251, "barriers_ev": {"electrons": 1.49, "holes": 0.958}, "r2scan_gap_at_one_k_point_ev": 2.376, "largest_force_left_ev_angstrom": 0.053, "structure_from_learned_potential": {"lattice_angstrom": [[9.567, 5.524, 0.0], [-9.567, 5.524, 0.0], [0.0, 0.0, 46.886]], "sites_fractional": [["Ga", 0.0001, 0.5023, 0.5966], ["Ga", 0.1686, 0.8332, 0.6], ["Ga", 0.9977, 0.994, 0.5947], ["Ga", 0.1667, 0.3349, 0.5967], ["Ga", 0.3304, 0.664, 0.599], ["Ga", 0.3312, 0.1646, 0.5987], ["Ga", 0.4973, 0.5005, 0.5966], ["Ga", 0.6677, 0.8347, 0.5996], ["Ga", 0.4991, 0.0003, 0.6011], ["Ga", 0.6681, 0.3335, 0.5976], ["Ga", 0.8343, 0.6672, 0.5966], ["Ga", 0.8348, 0.1649, 0.5986], ["N", 0.168, 0.6685, 0.5847], ["N", 0.3334, 0.9998, 0.5854], ["N", 0.166, 0.1665, 0.5843], ["N", 0.3317, 0.5006, 0.5837], ["N", 0.498, 0.8327, 0.5865], ["N", 0.4983, 0.3314, 0.5853], ["N", 0.666, 0.6681, 0.5846], ["N", 0.8328, 0.9997, 0.584], ["N", 0.6663, 0.1643, 0.5856], ["N", 0.8328, 0.5002, 0.5835], ["N", 0.0033, 0.8299, 0.5837], ["N", 0.9994, 0.3333, 0.5846], ["Ga", 0.1674, 0.6676, 0.5432], ["Ga", 0.3334, 0.9996, 0.5437], ["Ga", 0.1673, 0.1671, 0.5427], ["Ga", 0.3331, 0.5007, 0.5425], ["Ga", 0.4998, 0.8335, 0.5441], ["Ga", 0.4998, 0.3326, 0.5432], ["Ga", 0.6667, 0.6676, 0.543], ["Ga", 0.8325, 0.0, 0.5427], ["Ga", 0.6662, 0.1656, 0.5436], ["Ga", 0.8332, 0.5, 0.5424], ["Ga", 0.0012, 0.8323, 0.5425], ["Ga", 0.9995, 0.3328, 0.5429], ["N", 0.0, 0.5, 0.5294], ["N", 0.1667, 0.8333, 0.5294], ["N", 0.0, 0.0, 0.5294], ["N", 0.1667, 0.3333, 0.5294], ["N", 0.3333, 0.6667, 0.5294], ["N", 0.3333, 0.1667, 0.5294], ["N", 0.5, 0.5, 0.5294], ["N", 0.6667, 0.8333, 0.5294], ["N", 0.5, 0.0, 0.5294], ["N", 0.6667, 0.3333, 0.5294], ["N", 0.8333, 0.6667, 0.5294], ["N", 0.8333, 0.1667, 0.5294], ["Ga", 0.0, 0.5, 0.4876], ["Ga", 0.1667, 0.8333, 0.4876], ["Ga", 0.0, 0.0, 0.4876], ["Ga", 0.1667, 0.3333, 0.4876], ["Ga", 0.3333, 0.6667, 0.4876], ["Ga", 0.3333, 0.1667, 0.4876], ["Ga", 0.5, 0.5, 0.4876], ["Ga", 0.6667, 0.8333, 0.4876], ["Ga", 0.5, 0.0, 0.4876], ["Ga", 0.6667, 0.3333, 0.4876], ["Ga", 0.8333, 0.6667, 0.4876], ["Ga", 0.8333, 0.1667, 0.4876], ["N", 0.1667, 0.6667, 0.474], ["N", 0.3333, 1.0, 0.474], ["N", 0.1667, 0.1667, 0.474], ["N", 0.3333, 0.5, 0.474], ["N", 0.5, 0.8333, 0.474], ["N", 0.5, 0.3333, 0.474], ["N", 0.6667, 0.6667, 0.474], ["N", 0.8333, 1.0, 0.474], ["N", 0.6667, 0.1667, 0.474], ["N", 0.8333, 0.5, 0.474], ["N", 0.0, 0.8333, 0.474], ["N", 1.0, 0.3333, 0.474], ["Ga", 0.1667, 0.6667, 0.4322], ["Ga", 0.3333, 1.0, 0.4322], ["Ga", 0.1667, 0.1667, 0.4322], ["Ga", 0.3333, 0.5, 0.4322], ["Ga", 0.5, 0.8333, 0.4322], ["Ga", 0.5, 0.3333, 0.4322], ["Ga", 0.6667, 0.6667, 0.4322], ["Ga", 0.8333, 1.0, 0.4322], ["Ga", 0.6667, 0.1667, 0.4322], ["Ga", 0.8333, 0.5, 0.4322], ["Ga", 0.0, 0.8333, 0.4322], ["Ga", 1.0, 0.3333, 0.4322], ["N", 0.0, 0.5, 0.4186], ["N", 0.1667, 0.8333, 0.4186], ["N", 0.0, 0.0, 0.4186], ["N", 0.1667, 0.3333, 0.4186], ["N", 0.3333, 0.6667, 0.4186], ["N", 0.3333, 0.1667, 0.4186], ["N", 0.5, 0.5, 0.4186], ["N", 0.6667, 0.8333, 0.4186], ["N", 0.5, 0.0, 0.4186], ["N", 0.6667, 0.3333, 0.4186], ["N", 0.8333, 0.6667, 0.4186], ["N", 0.8333, 0.1667, 0.4186], ["Ga", 0.0, 0.5, 0.3768], ["Ga", 0.1667, 0.8333, 0.3768], ["Ga", 0.0, 0.0, 0.3768], ["Ga", 0.1667, 0.3333, 0.3768], ["Ga", 0.3333, 0.6667, 0.3768], ["Ga", 0.3333, 0.1667, 0.3768], ["Ga", 0.5, 0.5, 0.3768], ["Ga", 0.6667, 0.8333, 0.3768], ["Ga", 0.5, 0.0, 0.3768], ["Ga", 0.6667, 0.3333, 0.3768], ["Ga", 0.8333, 0.6667, 0.3768], ["Ga", 0.8333, 0.1667, 0.3768], ["N", 0.1667, 0.6667, 0.3632], ["N", 0.3333, 1.0, 0.3632], ["N", 0.1667, 0.1667, 0.3632], ["N", 0.3333, 0.5, 0.3632], ["N", 0.5, 0.8333, 0.3632], ["N", 0.5, 0.3333, 0.3632], ["N", 0.6667, 0.6667, 0.3632], ["N", 0.8333, 1.0, 0.3632], ["N", 0.6667, 0.1667, 0.3632], ["N", 0.8333, 0.5, 0.3632], ["N", 0.0, 0.8333, 0.3632], ["N", 1.0, 0.3333, 0.3632], ["H", 0.3333, 1.0, 0.3414], ["H", 0.1667, 0.1667, 0.3414], ["H", 0.3333, 0.5, 0.3414], ["H", 0.5, 0.8333, 0.3414], ["H", 0.6667, 0.6667, 0.3414], ["H", 0.6667, 0.1667, 0.3414], ["H", 0.8333, 0.5, 0.3414], ["H", 0.0, 0.8333, 0.3414], ["H", 1.0, 0.3333, 0.3414], ["Ga", 0.0074, 0.5056, 0.0029], ["Ga", 0.1607, 0.8336, 0.9977], ["Ga", 0.0042, 0.007, 0.0006], ["Ga", 0.1725, 0.3406, 0.9994], ["Ga", 0.3368, 0.6745, 0.0007], ["Ga", 0.3372, 0.1708, 0.9982], ["Ga", 0.5037, 0.5053, 0.001], ["Ga", 0.6707, 0.8338, 0.0007], ["Ga", 0.505, 0.0011, 0.0005], ["Ga", 0.6689, 0.3334, 0.0002], ["Ga", 0.8366, 0.665, 0.9997], ["Ga", 0.8365, 0.1697, 0.001], ["N", 0.1702, 0.6759, 0.0145], ["N", 0.3339, 0.0006, 0.0116], ["N", 0.1727, 0.1731, 0.013], ["N", 0.3361, 0.5058, 0.014], ["N", 0.5054, 0.8365, 0.0143], ["N", 0.5025, 0.3356, 0.0131], ["N", 0.6729, 0.6686, 0.0138], ["N", 0.8359, 0.0021, 0.0142], ["N", 0.6688, 0.1682, 0.0141], ["N", 0.8358, 0.5004, 0.0142], ["N", 0.9989, 0.836, 0.0133], ["N", 0.0044, 0.3357, 0.0139], ["Ga", 0.1678, 0.6689, 0.0557], ["Ga", 0.333, 0.9997, 0.0543], ["Ga", 0.168, 0.1678, 0.055], ["Ga", 0.3334, 0.5005, 0.0554], ["Ga", 0.5007, 0.8338, 0.0556], ["Ga", 0.5001, 0.3332, 0.055], ["Ga", 0.6679, 0.667, 0.0555], ["Ga", 0.8337, 1.0, 0.0555], ["Ga", 0.6669, 0.1669, 0.0556], ["Ga", 0.8333, 0.5002, 0.0556], ["Ga", 0.0002, 0.8334, 0.055], ["Ga", 0.0009, 0.3332, 0.0556], ["N", 0.0, 0.5, 0.069], ["N", 0.1667, 0.8333, 0.069], ["N", 0.0, 0.0, 0.069], ["N", 0.1667, 0.3333, 0.069], ["N", 0.3333, 0.6667, 0.069], ["N", 0.3333, 0.1667, 0.069], ["N", 0.5, 0.5, 0.069], ["N", 0.6667, 0.8333, 0.069], ["N", 0.5, 0.0, 0.069], ["N", 0.6667, 0.3333, 0.069], ["N", 0.8333, 0.6667, 0.069], ["N", 0.8333, 0.1667, 0.069], ["Ga", 0.0, 0.5, 0.1108], ["Ga", 0.1667, 0.8333, 0.1108], ["Ga", 0.0, 0.0, 0.1108], ["Ga", 0.1667, 0.3333, 0.1108], ["Ga", 0.3333, 0.6667, 0.1108], ["Ga", 0.3333, 0.1667, 0.1108], ["Ga", 0.5, 0.5, 0.1108], ["Ga", 0.6667, 0.8333, 0.1108], ["Ga", 0.5, 0.0, 0.1108], ["Ga", 0.6667, 0.3333, 0.1108], ["Ga", 0.8333, 0.6667, 0.1108], ["Ga", 0.8333, 0.1667, 0.1108], ["N", 0.1667, 0.6667, 0.1244], ["N", 0.3333, 1.0, 0.1244], ["N", 0.1667, 0.1667, 0.1244], ["N", 0.3333, 0.5, 0.1244], ["N", 0.5, 0.8333, 0.1244], ["N", 0.5, 0.3333, 0.1244], ["N", 0.6667, 0.6667, 0.1244], ["N", 0.8333, 1.0, 0.1244], ["N", 0.6667, 0.1667, 0.1244], ["N", 0.8333, 0.5, 0.1244], ["N", 0.0, 0.8333, 0.1244], ["N", 1.0, 0.3333, 0.1244], ["Ga", 0.1667, 0.6667, 0.1662], ["Ga", 0.3333, 1.0, 0.1662], ["Ga", 0.1667, 0.1667, 0.1662], ["Ga", 0.3333, 0.5, 0.1662], ["Ga", 0.5, 0.8333, 0.1662], ["Ga", 0.5, 0.3333, 0.1662], ["Ga", 0.6667, 0.6667, 0.1662], ["Ga", 0.8333, 1.0, 0.1662], ["Ga", 0.6667, 0.1667, 0.1662], ["Ga", 0.8333, 0.5, 0.1662], ["Ga", 0.0, 0.8333, 0.1662], ["Ga", 1.0, 0.3333, 0.1662], ["N", 0.0, 0.5, 0.1798], ["N", 0.1667, 0.8333, 0.1798], ["N", 0.0, 0.0, 0.1798], ["N", 0.1667, 0.3333, 0.1798], ["N", 0.3333, 0.6667, 0.1798], ["N", 0.3333, 0.1667, 0.1798], ["N", 0.5, 0.5, 0.1798], ["N", 0.6667, 0.8333, 0.1798], ["N", 0.5, 0.0, 0.1798], ["N", 0.6667, 0.3333, 0.1798], ["N", 0.8333, 0.6667, 0.1798], ["N", 0.8333, 0.1667, 0.1798], ["Ga", 0.0, 0.5, 0.2216], ["Ga", 0.1667, 0.8333, 0.2216], ["Ga", 0.0, 0.0, 0.2216], ["Ga", 0.1667, 0.3333, 0.2216], ["Ga", 0.3333, 0.6667, 0.2216], ["Ga", 0.3333, 0.1667, 0.2216], ["Ga", 0.5, 0.5, 0.2216], ["Ga", 0.6667, 0.8333, 0.2216], ["Ga", 0.5, 0.0, 0.2216], ["Ga", 0.6667, 0.3333, 0.2216], ["Ga", 0.8333, 0.6667, 0.2216], ["Ga", 0.8333, 0.1667, 0.2216], ["N", 0.1667, 0.6667, 0.2352], ["N", 0.3333, 1.0, 0.2352], ["N", 0.1667, 0.1667, 0.2352], ["N", 0.3333, 0.5, 0.2352], ["N", 0.5, 0.8333, 0.2352], ["N", 0.5, 0.3333, 0.2352], ["N", 0.6667, 0.6667, 0.2352], ["N", 0.8333, 1.0, 0.2352], ["N", 0.6667, 0.1667, 0.2352], ["N", 0.8333, 0.5, 0.2352], ["N", 0.0, 0.8333, 0.2352], ["N", 1.0, 0.3333, 0.2352], ["H", 0.3333, 1.0, 0.257], ["H", 0.1667, 0.1667, 0.257], ["H", 0.3333, 0.5, 0.257], ["H", 0.5, 0.8333, 0.257], ["H", 0.6667, 0.6667, 0.257], ["H", 0.6667, 0.1667, 0.257], ["H", 0.8333, 0.5, 0.257], ["H", 0.0, 0.8333, 0.257], ["H", 1.0, 0.3333, 0.257], ["O", 0.9726, 0.3705, 0.9189], ["O", 0.9989, 0.5052, 0.6361], ["O", 0.1885, 0.238, 0.9045], ["O", 0.7214, 0.7216, 0.8597], ["O", 0.1782, 0.828, 0.6402], ["Zr", 0.5651, 0.9057, 0.7583], ["O", 0.7178, 0.6083, 0.7448], ["O", 0.0163, 0.004, 0.771], ["O", 0.9276, 0.0058, 0.684], ["Zr", 0.692, 0.5469, 0.8801], ["Zr", 0.1988, 0.5526, 0.9355], ["Zr", 0.024, 0.3785, 0.7305], ["O", 0.1926, 0.6587, 0.902], ["O", 0.1802, 0.3299, 0.6368], ["Zr", 0.2765, 0.7285, 0.7283], ["O", 0.3281, 0.6933, 0.9623], ["Zr", 0.2418, 0.4742, 0.8017], ["Tm", 0.8856, 0.5975, 0.7201], ["Zr", 0.5546, 0.4763, 0.7766], ["O", 0.0007, 0.9764, 0.6339], ["O", 0.7148, 0.848, 0.7514], ["Zr", 0.9487, 0.8502, 0.9367], ["O", 0.5409, 0.4757, 0.9073], ["O", 0.6744, 0.1082, 0.9026], ["O", 0.5518, 0.8908, 0.8012], ["O", 0.1489, 0.0009, 0.6847], ["O", 0.4162, 0.7632, 0.8525], ["Zr", 0.2014, 0.9694, 0.8678], ["O", 0.2461, 0.4634, 0.8521], ["Zr", 0.1476, 0.6426, 0.6655], ["O", 0.4465, 0.2921, 0.7967], ["O", 0.4613, 0.19, 0.6927], ["O", 0.2373, 0.2956, 0.6889], ["O", 0.4482, 0.5627, 0.7996], ["O", 0.1649, 0.4469, 0.7626], ["Zr", 0.9455, 0.8208, 0.6667], ["O", 0.965, 0.2005, 0.8706], ["O", 0.6677, 0.8272, 0.961], ["O", 0.4971, 0.5055, 0.6896], ["O", 0.4456, 0.4821, 0.7423], ["O", 0.6217, 0.8474, 0.698], ["O", 0.7667, 0.6967, 0.6898], ["Zr", 0.5649, 0.6645, 0.9302], ["O", 0.839, 0.3634, 0.7386], ["Zr", 0.7414, 0.9907, 0.6703], ["Tm", 0.0115, 0.197, 0.9328], ["Zr", 0.0543, 0.0388, 0.7263], ["O", 0.3479, 0.863, 0.7648], ["O", 0.4837, 0.0122, 0.6402], ["O", 0.0046, 0.6891, 0.6825], ["O", 0.8555, 0.9958, 0.9175], ["O", 0.5497, 0.8294, 0.9111], ["Zr", 0.9923, 0.0818, 0.8068], ["O", 0.2972, 0.6272, 0.6384], ["O", 0.7133, 0.6328, 0.7982], ["O", 0.1638, 0.2703, 0.815], ["Zr", 0.84, 0.337, 0.66], ["Zr", 0.6551, 0.2454, 0.7178], ["O", 0.995, 0.471, 0.8565], ["O", 0.0505, 0.9043, 0.8988], ["O", 0.4501, 0.7203, 0.74], ["O", 0.1863, 0.8033, 0.8482], ["Zr", 0.5132, 0.9356, 0.8789], ["O", 0.0289, 0.524, 0.9637], ["O", 0.8321, 0.6769, 0.6358], ["O", 0.6927, 0.3595, 0.6365], ["Zr", 0.838, 0.7951, 0.7713], ["Zr", 0.194, 0.6175, 0.8606], ["Tm", 0.3372, 0.9913, 0.9412], ["Zr", 0.4981, 0.2259, 0.8328], ["O", 0.8148, 0.8901, 0.8088], ["O", 0.01, 0.0199, 0.9611], ["O", 0.2201, 0.6387, 0.8122], ["O", 0.5076, 0.5204, 0.9623], ["O", 0.0069, 0.4293, 0.6872], ["O", 0.8708, 0.1641, 0.8004], ["O", 0.7446, 0.4234, 0.6905], ["Zr", 0.3961, 0.3138, 0.7162], ["O", 0.6855, 0.8647, 0.6379], ["O", 0.2581, 0.1421, 0.7385], ["O", 0.3202, 0.1781, 0.8575], ["O", 0.7648, 0.7258, 0.9136], ["O", 0.1822, 0.3552, 0.9594], ["O", 0.2866, 0.0011, 0.8057], ["Zr", 0.6806, 0.0034, 0.9377], ["O", 0.7302, 0.1634, 0.6875], ["O", 0.5971, 0.418, 0.8484], ["O", 0.5164, 0.0022, 0.9606], ["O", 0.6881, 0.9614, 0.8536], ["Tm", 0.8551, 0.9357, 0.8748], ["O", 0.3574, 0.539, 0.9186], ["Zr", 0.3437, 0.0106, 0.6663], ["O", 0.5789, 0.1535, 0.7968], ["Tm", 0.6608, 0.5148, 0.6597], ["O", 0.14, 0.8543, 0.958], ["O", 0.2936, 0.8397, 0.693], ["O", 0.3498, 0.175, 0.9582], ["Tm", 0.6077, 0.7429, 0.8261], ["O", 0.3522, 0.9801, 0.8965], ["O", 0.5469, 0.3127, 0.7443], ["Zr", 0.6942, 0.1, 0.821], ["Zr", 0.3381, 0.8574, 0.814], ["O", 0.6959, 0.3414, 0.9612], ["O", 0.0783, 0.608, 0.7342], ["O", 0.8605, 0.6557, 0.9594], ["Zr", 0.6012, 0.6762, 0.7186], ["O", 0.2702, 0.5882, 0.6937], ["O", 0.9987, 0.1868, 0.7296], ["O", 0.047, 0.0301, 0.848], ["O", 0.8445, 0.1748, 0.6384], ["Tm", 0.4027, 0.1062, 0.7685], ["Zr", 0.8557, 0.4746, 0.9409], ["Zr", 0.331, 0.4878, 0.6633], ["O", 0.3, 0.1425, 0.6387], ["Tm", 0.3592, 0.348, 0.9339], ["O", 0.8091, 0.4688, 0.8986], ["Zr", 0.132, 0.1445, 0.6575], ["Zr", 0.1735, 0.2604, 0.8618], ["O", 0.708, 0.245, 0.8485], ["Zr", 0.8645, 0.3144, 0.8792], ["O", 0.4664, 0.0206, 0.844], ["O", 0.836, 0.155, 0.9619], ["O", 0.9645, 0.8261, 0.7336], ["O", 0.4852, 0.5038, 0.6359], ["O", 0.5626, 0.0646, 0.7398]]}, "structure_after_r2scan": {"lattice_angstrom": [[9.567, 5.524, 0.0], [-9.567, 5.524, 0.0], [0.0, 0.0, 46.886]], "sites_fractional": [["Ga", 0.9985, 0.5018, 0.5968], ["Ga", 0.1672, 0.8327, 0.5999], ["Ga", 0.9962, 0.9936, 0.595], ["Ga", 0.1652, 0.3342, 0.5969], ["Ga", 0.3289, 0.6635, 0.5991], ["Ga", 0.3289, 0.164, 0.5989], ["Ga", 0.4958, 0.5004, 0.5967], ["Ga", 0.666, 0.8348, 0.5995], ["Ga", 0.4975, 0.0002, 0.601], ["Ga", 0.6668, 0.333, 0.5976], ["Ga", 0.8328, 0.6669, 0.5968], ["Ga", 0.8336, 0.1646, 0.5988], ["N", 0.1664, 0.6678, 0.5847], ["N", 0.3319, 0.9997, 0.5854], ["N", 0.1644, 0.166, 0.5843], ["N", 0.3302, 0.5001, 0.5837], ["N", 0.4964, 0.8324, 0.5864], ["N", 0.4968, 0.331, 0.5854], ["N", 0.6648, 0.668, 0.5846], ["N", 0.8317, 0.9996, 0.584], ["N", 0.6653, 0.164, 0.5856], ["N", 0.8317, 0.5002, 0.5836], ["N", 0.002, 0.8297, 0.5838], ["N", 0.9982, 0.3332, 0.5846], ["Ga", 0.1671, 0.6675, 0.5432], ["Ga", 0.3333, 0.9997, 0.5438], ["Ga", 0.1671, 0.167, 0.5428], ["Ga", 0.3329, 0.5006, 0.5426], ["Ga", 0.4994, 0.8335, 0.5441], ["Ga", 0.4994, 0.3326, 0.5433], ["Ga", 0.6667, 0.6676, 0.5431], ["Ga", 0.8325, 0.0001, 0.5428], ["Ga", 0.6661, 0.1656, 0.5437], ["Ga", 0.8332, 0.5001, 0.5425], ["Ga", 0.001, 0.8323, 0.5426], ["Ga", 0.9995, 0.333, 0.543], ["N", 0.0, 0.5, 0.5294], ["N", 0.1667, 0.8333, 0.5294], ["N", 0.0, 0.0, 0.5294], ["N", 0.1667, 0.3333, 0.5294], ["N", 0.3333, 0.6667, 0.5294], ["N", 0.3333, 0.1667, 0.5294], ["N", 0.5, 0.5, 0.5294], ["N", 0.6667, 0.8333, 0.5294], ["N", 0.5, 0.0, 0.5294], ["N", 0.6667, 0.3333, 0.5294], ["N", 0.8333, 0.6667, 0.5294], ["N", 0.8333, 0.1667, 0.5294], ["Ga", 0.0, 0.5, 0.4876], ["Ga", 0.1667, 0.8333, 0.4876], ["Ga", 0.0, 0.0, 0.4876], ["Ga", 0.1667, 0.3333, 0.4876], ["Ga", 0.3333, 0.6667, 0.4876], ["Ga", 0.3333, 0.1667, 0.4876], ["Ga", 0.5, 0.5, 0.4876], ["Ga", 0.6667, 0.8333, 0.4876], ["Ga", 0.5, 0.0, 0.4876], ["Ga", 0.6667, 0.3333, 0.4876], ["Ga", 0.8333, 0.6667, 0.4876], ["Ga", 0.8333, 0.1667, 0.4876], ["N", 0.1667, 0.6667, 0.474], ["N", 0.3333, 1.0, 0.474], ["N", 0.1667, 0.1667, 0.474], ["N", 0.3333, 0.5, 0.474], ["N", 0.5, 0.8333, 0.474], ["N", 0.5, 0.3333, 0.474], ["N", 0.6667, 0.6667, 0.474], ["N", 0.8333, 1.0, 0.474], ["N", 0.6667, 0.1667, 0.474], ["N", 0.8333, 0.5, 0.474], ["N", 0.0, 0.8333, 0.474], ["N", 1.0, 0.3333, 0.474], ["Ga", 0.1667, 0.6667, 0.4322], ["Ga", 0.3333, 1.0, 0.4322], ["Ga", 0.1667, 0.1667, 0.4322], ["Ga", 0.3333, 0.5, 0.4322], ["Ga", 0.5, 0.8333, 0.4322], ["Ga", 0.5, 0.3333, 0.4322], ["Ga", 0.6667, 0.6667, 0.4322], ["Ga", 0.8333, 1.0, 0.4322], ["Ga", 0.6667, 0.1667, 0.4322], ["Ga", 0.8333, 0.5, 0.4322], ["Ga", 0.0, 0.8333, 0.4322], ["Ga", 1.0, 0.3333, 0.4322], ["N", 0.0, 0.5, 0.4186], ["N", 0.1667, 0.8333, 0.4186], ["N", 0.0, 0.0, 0.4186], ["N", 0.1667, 0.3333, 0.4186], ["N", 0.3333, 0.6667, 0.4186], ["N", 0.3333, 0.1667, 0.4186], ["N", 0.5, 0.5, 0.4186], ["N", 0.6667, 0.8333, 0.4186], ["N", 0.5, 0.0, 0.4186], ["N", 0.6667, 0.3333, 0.4186], ["N", 0.8333, 0.6667, 0.4186], ["N", 0.8333, 0.1667, 0.4186], ["Ga", 0.0, 0.5, 0.3768], ["Ga", 0.1667, 0.8333, 0.3768], ["Ga", 0.0, 0.0, 0.3768], ["Ga", 0.1667, 0.3333, 0.3768], ["Ga", 0.3333, 0.6667, 0.3768], ["Ga", 0.3333, 0.1667, 0.3768], ["Ga", 0.5, 0.5, 0.3768], ["Ga", 0.6667, 0.8333, 0.3768], ["Ga", 0.5, 0.0, 0.3768], ["Ga", 0.6667, 0.3333, 0.3768], ["Ga", 0.8333, 0.6667, 0.3768], ["Ga", 0.8333, 0.1667, 0.3768], ["N", 0.1667, 0.6667, 0.3632], ["N", 0.3333, 1.0, 0.3632], ["N", 0.1667, 0.1667, 0.3632], ["N", 0.3333, 0.5, 0.3632], ["N", 0.5, 0.8333, 0.3632], ["N", 0.5, 0.3333, 0.3632], ["N", 0.6667, 0.6667, 0.3632], ["N", 0.8333, 1.0, 0.3632], ["N", 0.6667, 0.1667, 0.3632], ["N", 0.8333, 0.5, 0.3632], ["N", 0.0, 0.8333, 0.3632], ["N", 1.0, 0.3333, 0.3632], ["H", 0.3333, 1.0, 0.3414], ["H", 0.1667, 0.1667, 0.3414], ["H", 0.3333, 0.5, 0.3414], ["H", 0.5, 0.8333, 0.3414], ["H", 0.6667, 0.6667, 0.3414], ["H", 0.6667, 0.1667, 0.3414], ["H", 0.8333, 0.5, 0.3414], ["H", 0.0, 0.8333, 0.3414], ["H", 1.0, 0.3333, 0.3414], ["Ga", 0.0057, 0.5032, 0.0029], ["Ga", 0.1584, 0.8305, 0.9982], ["Ga", 0.0032, 0.0047, 0.0004], ["Ga", 0.1701, 0.3371, 0.9991], ["Ga", 0.335, 0.6722, 0.0006], ["Ga", 0.3364, 0.1672, 0.9985], ["Ga", 0.5019, 0.5026, 0.0011], ["Ga", 0.6692, 0.8306, 0.0008], ["Ga", 0.5043, 0.9989, 0.0009], ["Ga", 0.6682, 0.3317, 0.0004], ["Ga", 0.8353, 0.6628, 0.9998], ["Ga", 0.8349, 0.1665, 0.0006], ["N", 0.1689, 0.6731, 0.0147], ["N", 0.3328, 0.9975, 0.012], ["N", 0.172, 0.1709, 0.013], ["N", 0.334, 0.5032, 0.0138], ["N", 0.5044, 0.8338, 0.0144], ["N", 0.5016, 0.3333, 0.0132], ["N", 0.6712, 0.6658, 0.014], ["N", 0.8345, 0.9996, 0.0141], ["N", 0.6684, 0.1664, 0.0142], ["N", 0.8349, 0.4989, 0.0144], ["N", 0.9973, 0.834, 0.0136], ["N", 0.0025, 0.3328, 0.0138], ["Ga", 0.1676, 0.6686, 0.0557], ["Ga", 0.3327, 0.9993, 0.0544], ["Ga", 0.1678, 0.1677, 0.0549], ["Ga", 0.3329, 0.5003, 0.0552], ["Ga", 0.5006, 0.8333, 0.0556], ["Ga", 0.5, 0.3329, 0.055], ["Ga", 0.6678, 0.6668, 0.0554], ["Ga", 0.8335, 0.9997, 0.0554], ["Ga", 0.667, 0.1667, 0.0555], ["Ga", 0.8332, 0.5001, 0.0557], ["Ga", 0.9997, 0.8333, 0.0551], ["Ga", 0.0006, 0.3328, 0.0554], ["N", 0.0, 0.5, 0.069], ["N", 0.1667, 0.8333, 0.069], ["N", 0.0, 0.0, 0.069], ["N", 0.1667, 0.3333, 0.069], ["N", 0.3333, 0.6667, 0.069], ["N", 0.3333, 0.1667, 0.069], ["N", 0.5, 0.5, 0.069], ["N", 0.6667, 0.8333, 0.069], ["N", 0.5, 0.0, 0.069], ["N", 0.6667, 0.3333, 0.069], ["N", 0.8333, 0.6667, 0.069], ["N", 0.8333, 0.1667, 0.069], ["Ga", 0.0, 0.5, 0.1108], ["Ga", 0.1667, 0.8333, 0.1108], ["Ga", 0.0, 0.0, 0.1108], ["Ga", 0.1667, 0.3333, 0.1108], ["Ga", 0.3333, 0.6667, 0.1108], ["Ga", 0.3333, 0.1667, 0.1108], ["Ga", 0.5, 0.5, 0.1108], ["Ga", 0.6667, 0.8333, 0.1108], ["Ga", 0.5, 0.0, 0.1108], ["Ga", 0.6667, 0.3333, 0.1108], ["Ga", 0.8333, 0.6667, 0.1108], ["Ga", 0.8333, 0.1667, 0.1108], ["N", 0.1667, 0.6667, 0.1244], ["N", 0.3333, 1.0, 0.1244], ["N", 0.1667, 0.1667, 0.1244], ["N", 0.3333, 0.5, 0.1244], ["N", 0.5, 0.8333, 0.1244], ["N", 0.5, 0.3333, 0.1244], ["N", 0.6667, 0.6667, 0.1244], ["N", 0.8333, 1.0, 0.1244], ["N", 0.6667, 0.1667, 0.1244], ["N", 0.8333, 0.5, 0.1244], ["N", 0.0, 0.8333, 0.1244], ["N", 1.0, 0.3333, 0.1244], ["Ga", 0.1667, 0.6667, 0.1662], ["Ga", 0.3333, 1.0, 0.1662], ["Ga", 0.1667, 0.1667, 0.1662], ["Ga", 0.3333, 0.5, 0.1662], ["Ga", 0.5, 0.8333, 0.1662], ["Ga", 0.5, 0.3333, 0.1662], ["Ga", 0.6667, 0.6667, 0.1662], ["Ga", 0.8333, 1.0, 0.1662], ["Ga", 0.6667, 0.1667, 0.1662], ["Ga", 0.8333, 0.5, 0.1662], ["Ga", 0.0, 0.8333, 0.1662], ["Ga", 1.0, 0.3333, 0.1662], ["N", 0.0, 0.5, 0.1798], ["N", 0.1667, 0.8333, 0.1798], ["N", 0.0, 0.0, 0.1798], ["N", 0.1667, 0.3333, 0.1798], ["N", 0.3333, 0.6667, 0.1798], ["N", 0.3333, 0.1667, 0.1798], ["N", 0.5, 0.5, 0.1798], ["N", 0.6667, 0.8333, 0.1798], ["N", 0.5, 0.0, 0.1798], ["N", 0.6667, 0.3333, 0.1798], ["N", 0.8333, 0.6667, 0.1798], ["N", 0.8333, 0.1667, 0.1798], ["Ga", 0.0, 0.5, 0.2216], ["Ga", 0.1667, 0.8333, 0.2216], ["Ga", 0.0, 0.0, 0.2216], ["Ga", 0.1667, 0.3333, 0.2216], ["Ga", 0.3333, 0.6667, 0.2216], ["Ga", 0.3333, 0.1667, 0.2216], ["Ga", 0.5, 0.5, 0.2216], ["Ga", 0.6667, 0.8333, 0.2216], ["Ga", 0.5, 0.0, 0.2216], ["Ga", 0.6667, 0.3333, 0.2216], ["Ga", 0.8333, 0.6667, 0.2216], ["Ga", 0.8333, 0.1667, 0.2216], ["N", 0.1667, 0.6667, 0.2352], ["N", 0.3333, 1.0, 0.2352], ["N", 0.1667, 0.1667, 0.2352], ["N", 0.3333, 0.5, 0.2352], ["N", 0.5, 0.8333, 0.2352], ["N", 0.5, 0.3333, 0.2352], ["N", 0.6667, 0.6667, 0.2352], ["N", 0.8333, 1.0, 0.2352], ["N", 0.6667, 0.1667, 0.2352], ["N", 0.8333, 0.5, 0.2352], ["N", 0.0, 0.8333, 0.2352], ["N", 1.0, 0.3333, 0.2352], ["H", 0.3333, 1.0, 0.257], ["H", 0.1667, 0.1667, 0.257], ["H", 0.3333, 0.5, 0.257], ["H", 0.5, 0.8333, 0.257], ["H", 0.6667, 0.6667, 0.257], ["H", 0.6667, 0.1667, 0.257], ["H", 0.8333, 0.5, 0.257], ["H", 0.0, 0.8333, 0.257], ["H", 1.0, 0.3333, 0.257], ["O", 0.966, 0.3654, 0.9196], ["O", 0.9955, 0.5034, 0.6362], ["O", 0.1874, 0.2237, 0.905], ["O", 0.7119, 0.7087, 0.8594], ["O", 0.1755, 0.8262, 0.6399], ["Zr", 0.5603, 0.9019, 0.7586], ["O", 0.7122, 0.6023, 0.7448], ["O", 0.0108, 0.9974, 0.7711], ["O", 0.923, 0.0031, 0.6841], ["Zr", 0.684, 0.5351, 0.8798], ["Zr", 0.194, 0.5456, 0.936], ["Zr", 0.0164, 0.3729, 0.7312], ["O", 0.1826, 0.6483, 0.9026], ["O", 0.1768, 0.3276, 0.6368], ["Zr", 0.2754, 0.7288, 0.7277], ["O", 0.3254, 0.6895, 0.9622], ["Zr", 0.231, 0.4614, 0.8027], ["Tm", 0.883, 0.5938, 0.7201], ["Zr", 0.5462, 0.4666, 0.7766], ["O", 0.9962, 0.9747, 0.6339], ["O", 0.7098, 0.8431, 0.7515], ["Zr", 0.9403, 0.8447, 0.937], ["O", 0.5342, 0.4672, 0.9074], ["O", 0.6712, 0.0982, 0.9029], ["O", 0.5461, 0.8795, 0.8014], ["O", 0.1441, 0.9984, 0.6843], ["O", 0.409, 0.7534, 0.8529], ["Zr", 0.1946, 0.9584, 0.8687], ["O", 0.2368, 0.4519, 0.8532], ["Zr", 0.1444, 0.6419, 0.6653], ["O", 0.4404, 0.2816, 0.7966], ["O", 0.4573, 0.189, 0.6924], ["O", 0.2322, 0.295, 0.6889], ["O", 0.4362, 0.5477, 0.7997], ["O", 0.1508, 0.4323, 0.764], ["Zr", 0.9409, 0.8185, 0.6668], ["O", 0.9633, 0.1942, 0.8744], ["O", 0.6651, 0.8187, 0.9612], ["O", 0.4923, 0.5024, 0.6897], ["O", 0.4392, 0.4763, 0.7423], ["O", 0.618, 0.8421, 0.6976], ["O", 0.763, 0.6928, 0.69], ["Zr", 0.5591, 0.6554, 0.9301], ["O", 0.8322, 0.3599, 0.7389], ["Zr", 0.7356, 0.9879, 0.6704], ["Tm", 0.006, 0.1902, 0.9311], ["Zr", 0.0472, 0.0335, 0.7267], ["O", 0.3439, 0.8577, 0.7652], ["O", 0.4807, 0.0117, 0.64], ["O", 0.0017, 0.6874, 0.6824], ["O", 0.8503, 0.9824, 0.9184], ["O", 0.5434, 0.8204, 0.9115], ["Zr", 0.9869, 0.0709, 0.8075], ["O", 0.2944, 0.626, 0.6382], ["O", 0.7015, 0.6246, 0.7981], ["O", 0.1576, 0.2587, 0.8162], ["Zr", 0.8372, 0.3353, 0.6603], ["Zr", 0.649, 0.2411, 0.7178], ["O", 0.9882, 0.4616, 0.8566], ["O", 0.045, 0.8926, 0.8996], ["O", 0.447, 0.7177, 0.7398], ["O", 0.1801, 0.794, 0.8486], ["Zr", 0.5092, 0.9265, 0.8791], ["O", 0.0253, 0.5202, 0.964], ["O", 0.8287, 0.6747, 0.636], ["O", 0.6906, 0.3573, 0.6364], ["Zr", 0.8316, 0.7878, 0.7714], ["Zr", 0.1872, 0.6076, 0.8611], ["Tm", 0.3323, 0.9792, 0.9414], ["Zr", 0.4894, 0.2137, 0.8326], ["O", 0.8102, 0.8794, 0.8092], ["O", 0.0077, 0.0166, 0.9612], ["O", 0.214, 0.6294, 0.813], ["O", 0.5029, 0.5128, 0.9624], ["O", 0.0032, 0.4274, 0.6877], ["O", 0.8663, 0.1537, 0.8022], ["O", 0.7414, 0.4201, 0.6905], ["Zr", 0.3898, 0.3096, 0.7161], ["O", 0.6823, 0.8641, 0.6378], ["O", 0.2519, 0.1373, 0.7383], ["O", 0.3144, 0.1657, 0.8578], ["O", 0.7583, 0.7158, 0.9131], ["O", 0.1759, 0.347, 0.959], ["O", 0.2833, 0.9938, 0.8065], ["Zr", 0.6758, 0.9942, 0.9383], ["O", 0.7261, 0.1607, 0.6875], ["O", 0.5872, 0.405, 0.8485], ["O", 0.5148, 0.996, 0.9611], ["O", 0.6832, 0.9511, 0.8538], ["Tm", 0.8449, 0.9203, 0.8753], ["O", 0.351, 0.5294, 0.919], ["Zr", 0.3399, 0.0098, 0.666], ["O", 0.5726, 0.1408, 0.7963], ["Tm", 0.6566, 0.5116, 0.66], ["O", 0.1353, 0.8482, 0.959], ["O", 0.2895, 0.8401, 0.6927], ["O", 0.3488, 0.1661, 0.9587], ["Tm", 0.5994, 0.7303, 0.8256], ["O", 0.348, 0.9687, 0.8964], ["O", 0.5392, 0.3058, 0.7443], ["Zr", 0.6863, 0.0894, 0.8214], ["Zr", 0.3329, 0.8471, 0.8144], ["O", 0.6961, 0.3385, 0.9616], ["O", 0.0786, 0.604, 0.7341], ["O", 0.8547, 0.6518, 0.9597], ["Zr", 0.597, 0.672, 0.7188], ["O", 0.2686, 0.5895, 0.6932], ["O", 0.9907, 0.1808, 0.73], ["O", 0.0392, 0.0209, 0.8491], ["O", 0.8436, 0.1745, 0.6385], ["Tm", 0.3948, 0.0965, 0.7683], ["Zr", 0.8532, 0.4709, 0.9407], ["Zr", 0.3276, 0.4863, 0.6633], ["O", 0.2942, 0.1404, 0.6387], ["Tm", 0.3558, 0.3389, 0.9344], ["O", 0.799, 0.4553, 0.8986], ["Zr", 0.125, 0.1421, 0.658], ["Zr", 0.1669, 0.249, 0.8628], ["O", 0.7024, 0.2351, 0.8488], ["Zr", 0.8574, 0.3065, 0.8798], ["O", 0.4646, 0.0109, 0.8438], ["O", 0.8321, 0.1469, 0.9616], ["O", 0.9594, 0.8203, 0.7336], ["O", 0.4816, 0.5015, 0.6358], ["O", 0.5547, 0.0576, 0.7389]]}, "definitions": "The barrier for holes is the channel's valence edge less the insulator's, and that for electrons is the insulator's conduction edge less the channel's. By our own rule, the glass's valence edge passes over one filled level for every 20 anions, which in oxides usually puts it 0.2 to 0.7 eV under the highest, and with nitrogen can put it further. Its conduction edge passes over up to as many empty levels that are spread over fewer than ten atoms.", "run_times": ["r²SCAN and HSE06 on the channel's crystal in our DFT code (4 atoms): 11 s on 16 vCPUs (Intel Xeon).", "melt, quench and vibrations of the glass with PET-MAD, 6 runs (87 atoms): 1,314 to 1,833 s each on 4 vCPUs (AMD EPYC).", "r²SCAN relaxation of the glass in our DFT code, 6 runs (87 atoms): 133 to 498 s each on 16 vCPUs (AMD EPYC, Intel Xeon).", "levels of the glass in our DFT code, once with HSE06 and twice with dielectric-dependent PBE0, 6 runs (87 atoms): 138 to 390 s each on 16 vCPUs (AMD EPYC, Intel Xeon).", "melt and quench of the insulator on the channel with PET-MAD, 10 runs (293 atoms): 1,322 to 3,260 s each on 16 vCPUs (AMD EPYC).", "r²SCAN relaxation of the stack in our DFT code, 10 runs (383 atoms): 284 to 742 s each on 16 vCPUs (AMD EPYC, Intel Xeon)."]}